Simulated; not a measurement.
{"formula": "CsAmTe2", "space_group": "R-3m", "property": "orbital make-up of the electronic states", "method": {"name": "r²SCAN+rVV10, with Löwdin's projections of the states", "program": "our DFT code", "known_error": "In our tests on 61 crystals, our DFT code and VASP agreed within 0.05 eV on a centre and 1 point on a share nine times in ten, but another choice of orbitals often changes a share by 10 to 60% of itself, and typically moves a centre by 0.1 eV, or by 0.3 for an early metal's d and 0.7 for a metal's p."}, "notes": ["Our DFT code projects the states on free atoms' orbitals, made orthogonal by Löwdin's method, and our own script averages over energy, so counts and shares are approximate.", "A shell's centre is the mean energy of the middle 80% of its filled states, over all its element's atoms, and its marks are the means around their 10% and 90% points. Its count includes its share of the bonds, so a formally empty shell has one too.", "Energies are from the Fermi level, and states are counted down to −12 eV, or −17 for Cs 5p, Am 6d, Te 5s and Te 5p. A shell may have gaps between its marks, so its centre is a mean and needn't be a level. Weight in a distant band can pull a mark far out, and the centre too.", "In reality the 5f states of Am are much changed by spin–orbit coupling and by correlation, which are left out, so their figures are only a rough guide.", "Densities of states are of both spins, and are converged to about 5%, except beside narrow peaks and in dips. Those at the Fermi level are averaged over about 0.1 eV, so beside a steep edge they take in its tail.", "The empty d shell of Cs isn't projected on, though those of Ca, Sr and Ba are. So the other atoms' figures take in part of that weight, and can read up to about a fifth higher than they would beside one of those three.", "The rest of the states lies in shells that aren't named, such as most elements' outer s, or in no orbital, as between the atoms. Most metals' empty p shells aren't projected on, so their neighbours' counts and shares take in part of that weight.", "The d shell of Am is wide enough to take in part of the neighbours' states, so its weight in the filled states and at the Fermi level can be too high.", "These states are calculated without spin–orbit coupling, which would split Cs 5p and Te 5p.", "The remaining notes are on the crystal's structure and ground state.", "Nearly all the compounds of Am from which the hull is built are copies of like elements' compounds, so a missing competing phase is likelier than usual.", "A partly filled 5f shell has several states in r²SCAN, and a calculation can end in one that is up to 0.1 eV per atom above the lowest, with another gap and another ranking of the magnetic orders. In our tests, r²SCAN's volumes for metals with moments on americium ran from 4 to 15% too large. In our tests against measurement, r²SCAN bound trivalent americium too weakly, by about 0.8 eV for each Am atom, and tetravalent by 0.4. So it can make americium divalent where it really isn't.", "The ground state's moments on americium are the spins alone, without the orbital moments that spin–orbit coupling brings. In trivalent americium, the usual kind, the orbital moment cancels the spin, so americium may really have no moment.", "DFT can miss strong correlation in the 5f bands of americium, so the real states at the Fermi level may be quite different.", "r²SCAN+rVV10 can give a metal moments that are too large, or that the real one lacks, and can choose the wrong order."], "caution": "The crystal's structure or ground state is in some doubt; see the notes after the results.", "structure": {"cell": {"a": 4.645, "c": 26.256}, "sites": [["Cs", "3a", 0, 0, 0], ["Am", "3b", 0, 0, 0.5], ["Te", "6c", 0, 0, 0.2303]], "relaxed_in": "r²SCAN+rVV10", "starting_structure": "a guess, made by putting other elements into another crystal's structure, with its cell estimated from like compounds, by learned potentials and a fit to DFT's volumes"}, "values": {"filled_shells": {"Cs 5p": {"electrons_per_atom": 6.0, "centre_eV": -8.83, "lower_mark_eV": -9.2, "upper_mark_eV": -8.6}, "Am 6d": {"electrons_per_atom": 1.9, "centre_eV": null, "lower_mark_eV": null, "upper_mark_eV": -1.2}, "Am 5f": {"electrons_per_atom": 6.5, "centre_eV": -0.7, "lower_mark_eV": -1.4, "upper_mark_eV": -0.3}, "Te 5s": {"electrons_per_atom": 1.7, "centre_eV": -10.25, "lower_mark_eV": -10.6, "upper_mark_eV": -9.2}, "Te 5p": {"electrons_per_atom": 4.6, "centre_eV": -1.7, "lower_mark_eV": -2.8, "upper_mark_eV": -0.9}}, "states_at_the_fermi_level_per_eV_per_atom": 0.76, "mean_states_per_eV_per_atom_in_ranges_from_the_fermi_level": {"−1.5 to 0 eV": 1.68, "−0.3 to 0 eV": 0.7, "0 to 0.3 eV": 0.53, "0 to 1.5 eV": 0.17}, "shares_at_the_fermi_level_percent": {"Am 5f": 64, "Te 5p": 30, "Am 6d": 3, "the rest": 3}, "states_at_the_fermi_level_per_eV_per_atom_of_its_element": {"Am 6d": 0.1, "Am 5f": 1.94, "Te 5s": 0.004, "Te 5p": 0.46}}, "ground_state": {"method": "r²SCAN+rVV10", "program": "our DFT code", "energy_above_hull_meV_per_atom": 12, "magnetic_order": "ferromagnetic", "kind_of_order_is_decided_in_this_method": false}, "notes_on_the_results": {"notes": ["Part of Am 6d lies far down, among the s bands, which pull its lower mark down to −10.3 eV, and can pull its centre too, which comes out at −3.27 eV, so neither is given as a value.", "Within 1.5 eV of the Fermi level the density of states, per eV and atom and averaged over about 0.1 eV, is highest (3.27) at −0.60 eV. It stays above half of that from −0.93 to −0.43 eV. Unaveraged, it is under 0.002, as in a gap or a very light band, from about +0.73 to +1.53 eV.", "The remaining notes are on the crystal's structure and ground state.", "The magnetic order is undecided, since the lowest states are too close to rank with confidence."]}, "run_times": {"this_property": ["Our DFT code, r²SCAN+rVV10 single point with density of states (4 atoms, 9×9×9 k-mesh, 17×17×17 k-mesh for the density of states, spin-polarised): 59 s on 16 vCPUs (Intel Xeon)."]}}